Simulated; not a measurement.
{"formula": "Sr3WO6", "space_group": "Cc", "property": "Pockels effect", "method": {"name": "r²SCAN perturbation theory for χ⁽²⁾, the Raman tensors, the Born charges and the vibrations at Γ, in a clamped cell at 0 K and at low optical frequency", "program": "The DFT code, with our own scripts for combining those by Veithen, Gonze and Ghosez's formula", "known_error": "In our tests of χ⁽²⁾, from which the electrons' part follows, on 17 crystals with gaps over 1.5 eV in r²SCAN, a main entry was typically 15% from the one measured with infrared light and at worst 3 times it, in NaNO₂, and small entries were far rougher."}, "notes": ["The electrons' response keeps r²SCAN's own gap, which is about 3.5 eV on its k-mesh, though a mesh can miss the band edges. The electrons' part of r doesn't rest on the vibrations, and is given for its own best directions.", "Here x lies along a, and z is normal to a and b.", "The values leave out spin–orbit coupling.", "The remaining notes are on the crystal's structure and ground state.", "In a wide-gap oxide of Ti, V, Nb, Ta, Mo or W, the gap in r²SCAN is typically 0 to 15% below the measured edge of absorption, by our tests."], "values": {"largest_r_pm_per_V": null, "largest_n3r_pm_per_V": null, "largest_n3r_over_the_permittivity_along_the_field_pm_per_V": null, "largest_electrons_part_pm_per_V": 0.24, "refractive_indices_for_light_polarised": {"along b": 1.98, "at θ = 50° from z and φ = 180° from x": 1.986, "at θ = 40° from z and φ = 0° from x": 1.995}}, "structure": {"cell": {"a": 10.074, "b": 17.693, "c": 10.182, "beta": 108.66}, "sites": [["Sr", "4a", 0, 0.0674, 0], ["Sr", "4a", 0.0606, 0.259, 0.8729], ["Sr", "4a", 0.0664, 0.1046, 0.3821], ["Sr", "4a", 0.1001, 0.4251, 0.4006], ["Sr", "4a", 0.3269, 0.4051, 0.124], ["Sr", "4a", 0.335, 0.2645, 0.6063], ["Sr", "4a", 0.3382, 0.0918, 0.1838], ["Sr", "4a", 0.4192, 0.223, 0.9697], ["Sr", "4a", 0.4344, 0.0756, 0.5438], ["W", "4a", 0.2027, 0.0846, 0.7504], ["W", "4a", 0.2052, 0.4179, 0.7557], ["W", "4a", 0.2107, 0.2542, 0.2606], ["O", "4a", 0.0429, 0.382, 0.6104], ["O", "4a", 0.049, 0.0235, 0.7591], ["O", "4a", 0.0768, 0.156, 0.6282], ["O", "4a", 0.0905, 0.4148, 0.8762], ["O", "4a", 0.0923, 0.1701, 0.1723], ["O", "4a", 0.1028, 0.3165, 0.1215], ["O", "4a", 0.1184, 0.2708, 0.393], ["O", "4a", 0.1503, 0.4805, 0.1982], ["O", "4a", 0.2006, 0.137, 0.9156], ["O", "4a", 0.2052, 0.0276, 0.5826], ["O", "4a", 0.2728, 0.316, 0.8165], ["O", "4a", 0.3098, 0.4119, 0.6287], ["O", "4a", 0.3197, 0.1755, 0.3923], ["O", "4a", 0.3421, 0.333, 0.3598], ["O", "4a", 0.3403, 0.0122, 0.8515], ["O", "4a", 0.3435, 0.2375, 0.1661], ["O", "4a", 0.3542, 0.4579, 0.9083], ["O", "4a", 0.3646, 0.1434, 0.7425]], "relaxed_in": "r²SCAN", "starting_structure": "a calculated one from the Materials Project"}, "ground_state": {"method": "r²SCAN", "program": "dft", "energy_above_hull_meV_per_atom": 0, "magnetic_order": "none"}, "notes_on_the_results": {"notes": ["No r is given. A vibration at Γ is imaginary, at 23i cm⁻¹, so in r²SCAN the crystal would distort, unless zero-point motion or heat holds it. The ions' response is given only at a minimum. That vibration's kinetic energy is 61% Sr and 34% O. Moving the atoms along the vibration at 23i cm⁻¹ would lower the space group to P1."]}, "run_times": {"this_property": ["r²SCAN DFPT Raman tensors and χ⁽²⁾ with their ground state (60 atoms, 2×2×2 k-mesh, further k-points of its own for the field's response): 8.7 min on 16 vCPUs (AMD EPYC).", "r²SCAN DFPT Γ-point phonons, permittivity and Born charges with their ground state (60 atoms, 18 k-points, further k-points of its own for the field's response): 22 min on 16 vCPUs (Intel Xeon).", "Together these used 8.3 vCPU-hours."]}}